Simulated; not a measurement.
{"formula": "V3GaCN", "space_group": "P-3m1", "property": "relaxed structure and formation energy", "method": {"name": "r²SCAN", "program": "dft", "known_error": "On magnetic metals in our tests, it missed measured formation enthalpies by 0.08 eV per atom and volumes by 2% on average. Its competing phases and elements may have used any of our builds. Put on one zero, their energies agreed within 0.13 meV per atom in nine of ten, but about one magnetic run in fifty ended in another state."}, "notes": ["A learned potential took the relaxation's first steps, and DFT finished it. No distortion of lower symmetry was looked for, except any that an order of spins or orbitals brings, so the crystal may be unstable against one.", "The hull is built from a list of measured and predicted phases of these elements, in the same method. Most of those were relaxed by a learned potential and then loosely by DFT, which in a few left the potential's cell as it was.", "In our tests the cohesive energies of 22 transition metals missed by 0.4 eV per atom on average, and a compound carries its elements' errors in proportion.", "The states at the Fermi level are averaged over about 0.1 eV.", "A label such as V1 counts that element's sites, in the structure's order.", "The formation energy is relative to bcc V, α-Ga, graphite and N₂ molecules.", "Our list of phases has no other structure of this formula, so none was compared.", "r²SCAN can give a metal moments that are too large, or that the real one lacks, and can choose the wrong order."], "structure": {"cell": {"a": 2.918, "c": 17.696}, "sites": [["V", "1a", 0, 0, 0], ["V", "1b", 0, 0, 0.5], ["V", "2d", "1/3", "2/3", 0.1308], ["V", "2d", "1/3", "2/3", 0.3706], ["Ga", "2c", 0, 0, 0.2511], ["C", "2d", "1/3", "2/3", 0.5697], ["N", "2d", "1/3", "2/3", 0.9316]], "relaxed_in": "r²SCAN", "before_relaxation": {"source": "a calculated one from the Open Quantum Materials Database", "space_group": "P-3m1", "cell": {"a": 2.909, "c": 17.688}, "sites": [["V", "1a", 0, 0, 0], ["V", "1b", 0, 0, 0.5], ["V", "2d", "1/3", "2/3", 0.1288], ["V", "2d", "1/3", "2/3", 0.3697], ["Ga", "2c", 0, 0, 0.2495], ["C", "2d", "1/3", "2/3", 0.5697], ["N", "2d", "1/3", "2/3", 0.9316]]}}, "values": {"formation_energy_eV_per_atom": -0.789, "energy_above_hull_meV_per_atom": 54, "cohesive_energy_eV_per_atom": 5.67, "band_gap_eV": 0.0, "states_at_fermi_level_per_eV_per_atom": 0.51, "unenhanced_sommerfeld_coefficient_mJ_per_K2_per_mol_of_atoms": 1.19, "density_g_per_cm3": 6.32, "volume_Å3_per_atom": 10.88, "magnetic_order": "antiferromagnetic", "kind_of_order_is_decided_in_this_method": true, "net_moment_μB_per_formula_unit": 0.0, "dimensions_of_bonding": 3, "is_polar": false, "nearest_neighbours_Å": {"V–C": 1.99, "V–N": 2.01, "V–Ga": 2.7}, "neighbours": {"V1": "6 N at 2.07 Å and 12 V (6 at 2.86 and 6 at 2.92 Å) [VN₆ octahedron]", "V2": "6 C at 2.09 Å and 12 V (6 at 2.84 and 6 at 2.92 Å) [VC₆ octahedron]", "V3": "3 N at 2.01 Å, 3 Ga at 2.72 Å and 9 V (3 at 2.86 and 6 at 2.92 Å)", "V4": "3 C at 1.99 Å, 3 Ga at 2.70 Å and 9 V (3 at 2.84 and 6 at 2.92 Å)", "Ga": "6 V (3 at 2.70 and 3 at 2.72 Å) and 6 Ga at 2.92 Å [anticuboctahedron]", "C": "6 V (3 at 1.99 and 3 at 2.09 Å) [CV₆ octahedron]", "N": "6 V (3 at 2.01 and 3 at 2.07 Å) [NV₆ octahedron]"}, "lowest_mixture_of_other_formulas": [{"formula": "V2GaC", "space_group": "P6_3/mmc", "share_of_atoms": 0.667, "formation_energy_eV_per_atom": -0.586, "structure_is_from": "the Materials Project"}, {"formula": "VN", "space_group": "P-6m2", "share_of_atoms": 0.333, "formation_energy_eV_per_atom": -1.355, "structure_is_from": "the Materials Project"}], "energy_above_that_mixture_meV_per_atom": 54}, "notes_on_the_results": {"notes": ["Through its 0 to 6 C and 0 to 6 N, each V shares edges with 3 to 12 V, and corners with 6 to 9 V (V–N/C–V 93 to 178°). That count leaves out Ga.", "In its magnetic order, a distortion strains the crystal by up to 0.5% and shifts atoms by up to 0.02 Å, which is averaged out in the structure that is given. Before that averaging, V1 has 6 N (2 at 2.05 and 4 at 2.09 Å)."]}, "run_times": {"relaxation_and_ground_state": ["The learned potential PET-OMat, first guess at the structure, which DFT may not use (12 atoms): 15 s on 4 vCPUs (Intel Xeon).", "r²SCAN single point, 2 runs (12 atoms, spin-polarised): 2.1 min (288 k-points, light settings) and 3.3 min (128 k-points) on 4 vCPUs (AMD EPYC).", "r²SCAN relaxation, 4 runs (spin-polarised): from 15 s (12 atoms, 441 k-points, 6 steps) to 1.9 min (24 atoms, 576 k-points, 7 steps) on 16 vCPUs (AMD EPYC), summing to 4.4 min.", "r²SCAN single point, 8 runs (12 atoms, 288 k-points, light settings): from 12 s to 28 s (spin-polarised) on 4 vCPUs, summing to 2.5 min.", "r²SCAN single point, 8 runs (spin-polarised): from 10 s (24 atoms, 144 k-points, light settings) to 53 s (24 atoms, 576 k-points) on 16 vCPUs, summing to 3.4 min.", "r²SCAN single point with band energies (24 atoms, 576 k-points, bands at 222 k-points, spin-polarised): 2.8 min on 16 vCPUs (Intel Xeon).", "Together these used 3.4 vCPU-hours."]}}